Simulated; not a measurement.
{"formula": "PdAu4In2", "space_group": "Cmmm", "property": "surface energy and work function", "of": {"face": "(2 2 1)", "termination": "PdAu4In2, with PdAu4In2 at 2.35 Å beneath it as cut"}, "method": {"name": "r²SCAN on a slab", "program": "dft", "known_error": "In our r²SCAN tests, work functions were 0.2 eV too low on average and up to 0.7 (37 faces of 16 crystals), and five elements' mean surface energies within 21% of measurement; compounds' are untested."}, "notes": ["The surface stress is rough: in our test on one face of a metal, it went from 0.8 to 1.9 N/m with the mesh and the thickness.", "The cut breaks 13.9 Au–In (2.82 to 2.99 Å), 6.9 Au–Au (2.79 Å), 6.9 Pd–Au (2.91 to 2.98 Å), 3.5 Pd–In (2.86 Å) and 1.7 In–In (3.65 Å) bonds per nm², for the two new faces together.", "The slab is bare and stoichiometric. A learned potential (PET-OMat) chose its cut and starting positions, from which r²SCAN relaxed it. A reconstruction may have been missed, and no other thickness was tried.", "The values leave out spin–orbit coupling."], "structure": {"cell": {"a": 7.721, "b": 8.688, "c": 4.032}, "sites": [["Pd", "2a", 0, 0, 0], ["Au", "4e", 0.25, 0.25, 0], ["Au", "4j", 0, 0.2531, 0.5], ["In", "4h", 0.2633, 0, 0.5]], "relaxed_in": "r²SCAN", "starting_structure": "a calculated one from the Alexandria database", "slab": {"atoms": 35, "thickness_A": 11.7, "surface_cell": {"a": 5.81, "b": 9.94, "gamma": 86.1}}}, "values": {"surface_energy_J_per_m2": 0.79, "work_function_eV": 4.68, "tensile_surface_stress_averaged_over_directions_N_per_m": 2.2, "outer_atoms_move_out_from_slab_middle_A": {"In": 0.14, "Au": 0.04, "Pd": -0.17}}, "ground_state": {"method": "r²SCAN", "program": "dft", "energy_above_hull_meV_per_atom": 19, "magnetic_order": "none"}, "run_times": {"this_property": ["The learned potential PET-OMat, first guess at the structure, which DFT may not use (7 atoms): 10 s on 4 vCPUs (AMD EPYC).", "The learned potential PET-OMat, screening and relaxations of candidate slabs, 3 runs (at most 112 atoms): from 37 s (1 face) to 2.5 min (12 faces) on 16 vCPUs, summing to 4.0 min.", "r²SCAN relaxation in a fixed cell, 5 runs (cell with vacuum): from 43 s (21 atoms, 63 k-points, 5 steps) to 1.8 min (28 atoms, 45 k-points, 5 steps) on 16 vCPUs, summing to 6.3 min.", "r²SCAN single point, 10 runs: from 17 s (7 atoms, 1,470 k-points) to 91 s (56 atoms, 56 k-points, cell with vacuum) on 16 vCPUs (AMD EPYC), summing to 7.3 min.", "Together these used 4.7 vCPU-hours.", "These runs were for 5 cuts of its faces together."]}}